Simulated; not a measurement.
{"formula": "SrSI", "space_group": "C2/m", "property": "band gap", "method": {"name": "HSE06, without phonons or spin–orbit coupling, but for the values that name the coupling", "program": "dft", "known_error": "In our tests on 150 semiconductors to which it gave 1 to 4 eV, HSE06 missed the measured gap by 0.3 eV on average, and was up to about 1 eV too narrow in ionic ones."}, "notes": ["The change that spin–orbit coupling makes to the gap is from HSE06 made self-consistent with it.", "In our tests on 16 gaps under 4 eV, HSE06 with the coupling was 0.2 eV narrower than measured on average, and it can be 1 eV narrower in an ionic crystal.", "Coordinates of k are in the reciprocal axes of the conventional cell."], "values": {"band_gap_eV": 3.68, "gap_type": "indirect, but nearly direct", "valence_top_at": "zone-boundary point k = (0.5, 0.5, −0.5)", "conduction_bottom_at": "zone-boundary point k = (1, 0, −0.5)", "least_direct_gap_eV": 3.71, "least_direct_gap_at": "zone-boundary point k = (1, 0, −0.5)", "band_gap_with_spin_orbit_eV": 3.63, "gap_type_with_spin_orbit": "indirect", "least_direct_gap_with_spin_orbit_eV": 3.69}, "structure": {"cell": {"a": 7.777, "b": 5.173, "c": 10.979, "beta": 104.99}, "sites": [["Sr", "4i", 0.1665, 0, 0.3176], ["S", "4i", 0.4376, 0, 0.5757], ["I", "4i", 0.254, 0, 0.8465]], "relaxed_in": "r²SCAN+rVV10", "starting_structure": "a calculated one from the Alexandria database"}, "ground_state": {"method": "r²SCAN+rVV10", "program": "dft", "energy_above_hull_meV_per_atom": 34, "band_gap_eV": 2.92, "band_gap_with_spin_orbit_eV": 2.88, "magnetic_order": "none"}, "run_times": {"this_property": ["HSE06 single point with band energies, 2 runs (6 atoms): 11 s (30 k-points, bands at 1 k-point) and 26 s (42 k-points, bands at 6 k-points) on 16 vCPUs (Intel Xeon).", "HSE06+SOC single point with band energies (6 atoms, 30 k-points, bands at 1 k-point): 87 s on 16 vCPUs (Intel Xeon).", "Together these used 33 vCPU-minutes."]}}